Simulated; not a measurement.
{"formula": "Sc4Co3Ni", "space_group": "P4/mmm", "property": "Bader charges", "method": {"name": "r²SCAN, with Bader's analysis of the density", "program": "our DFT code", "known_error": "In our tests on over 100 crystals, our DFT code's and VASP's mean charges of an element differed by 0.01 e in the median, and by about 0.3 e at most, in perchlorates, where our DFT code's match a calculation with all the electrons."}, "notes": ["Sites are numbered by element in the order of the structure's list, and are given only where an element's atoms differ by 0.05 e or more.", "A Bader charge is not an oxidation state: in a salt it's usually smaller, and in an alloy it also counts how the atoms share the space.", "Our own script averages the atoms' charges, and gives any maximum of the density on a bond between two like atoms of a non-metal or metalloid to those atoms.", "Electrons between the atoms, as in an electride, count as an atom's unless the density has a maximum there.", "The remaining notes are on the crystal's structure and ground state.", "r²SCAN can give a metal moments that are too large, or that the real one lacks, and can choose the wrong order."], "structure": {"cell": {"a": 4.453, "c": 6.304}, "sites": [["Sc", "4i", 0, 0.5, 0.2468], ["Co", "1a", 0, 0, 0], ["Co", "1b", 0, 0, 0.5], ["Co", "1c", 0.5, 0.5, 0], ["Ni", "1d", 0.5, 0.5, 0.5]], "relaxed_in": "r²SCAN", "starting_structure": "a calculated one from the Alexandria database"}, "values": {"mean_charges_e": {"Sc": 1.44, "Co": -1.42, "Ni": -1.52}, "charges_of_unlike_sites_e": {"Co1": -1.46, "Co2": -1.35, "Co3": -1.45}, "mean_basin_volumes_Å3": {"Sc": 10.8, "Co": 20.3, "Ni": 20.8}}, "ground_state": {"method": "r²SCAN", "program": "our DFT code", "energy_above_hull_meV_per_atom": 0, "magnetic_order": "ferromagnetic"}, "run_times": {"this_property": ["Our DFT code, r²SCAN single point with Bader charges (8 atoms, 720 k-points, spin-polarised): 1.7 min on 4 vCPUs (AMD EPYC)."]}}